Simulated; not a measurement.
{"formula": "ThGeSe", "space_group": "I4/mmm", "property": "surface energy and work function", "of": {"face": "(1 0 3)", "terminations": ["Ge, with Se at 0.22 Å beneath it as cut", "Se, with Th at 1.11 Å beneath it as cut"]}, "method": {"name": "r²SCAN on a slab", "program": "dft", "known_error": "In our r²SCAN tests, work functions were 0.2 eV too low on average and up to 0.7 (37 faces of 16 crystals), and five elements' mean surface energies within 21% of measurement; compounds' are untested."}, "notes": ["The surface stress is rough: in our test on one face of a metal, it went from 0.8 to 1.9 N/m with the mesh and the thickness.", "The cut breaks 9.2 Th–Ge (3.09 Å), 9.2 Th–Se (3.04 Å) and 4.6 Ge–Ge (2.87 Å) bonds per nm², for the two new faces together.", "The slab's two sides differ, so its energy and stress are their means, and any pair of numbers is in the order of the terminations.", "The slab is bare and stoichiometric. A learned potential (PET-OMat) chose its cut and starting positions, from which r²SCAN relaxed it, with its middle held. A reconstruction may have been missed, and no other thickness was tried.", "The values leave out spin–orbit coupling."], "values": {"mean_surface_energy_J_per_m2": 1.17, "work_function_eV": [4.36, 3.81], "mean_tensile_surface_stress_averaged_over_directions_N_per_m": 1.4, "outer_atoms_move_out_from_slab_middle_A": [{"Ge": -0.53}, {"Se": 0.03}]}, "structure": {"cell": {"a": 4.064, "c": 17.623}, "sites": [["Th", "4e", 0, 0, 0.1323], ["Ge", "4c", 0, 0.5, 0], ["Se", "4e", 0, 0, 0.3117]], "relaxed_in": "r²SCAN", "starting_structure": "a calculated one from the Materials Project", "slab": {"atoms": 30, "thickness_A": 16.7, "surface_cell": {"a": 4.06, "b": 10.91, "gamma": 100.7}}}, "ground_state": {"method": "r²SCAN", "program": "dft", "energy_above_hull_meV_per_atom": 0, "magnetic_order": "none"}, "notes_on_the_results": {"notes": ["Another cut of this face gives 1.14 J/m²."]}, "run_times": {"this_property": ["The learned potential PET-OMat, first guess at the structure, which DFT may not use (6 atoms): 10 s on 4 vCPUs (Intel Xeon).", "The learned potential PET-OMat, screening and relaxations of candidate slabs, 3 runs (at most 112 atoms): from 37 s (1 face) to 2.1 min (12 faces) on 16 vCPUs, summing to 3.5 min.", "r²SCAN relaxation in a fixed cell (12 atoms, 81 k-points, cell with vacuum, 4 steps): 21 s on 4 vCPUs (Intel Xeon 6975P-C).", "r²SCAN relaxation in a fixed cell, 4 runs (cell with vacuum): from 74 s (24 atoms, 36 k-points, 6 steps) to 2.0 min (60 atoms, 18 k-points, 6 steps) on 16 vCPUs (AMD EPYC), summing to 6.2 min.", "r²SCAN single point, 5 runs: from 54 s (6 atoms, 1,568 k-points) to 2.6 min (12 atoms, 714 k-points) on 4 vCPUs, summing to 10 min.", "r²SCAN single point, 5 runs: from 55 s (24 atoms, 84 k-points, cell with vacuum) to 1.8 min (60 atoms, 42 k-points, cell with vacuum) on 16 vCPUs, summing to 6.2 min.", "Together these used 5.0 vCPU-hours.", "These runs were for 5 cuts of its faces together."]}}